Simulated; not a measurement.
{"material": "amorphous SiO₂/largely crystalline HfO₂ with an oxide layer of 50% La and 50% Zr, at 3.6×10¹⁴ cations/cm²", "family": "thinner and thicker dipole layers between amorphous silica and largely crystalline hafnia", "design": {"dopant": "La", "codopant": "Zr", "share": 50, "cations": 4}, "added_cations_1e14_per_cm2": {"La": 1.81, "Zr": 1.81}, "method": "Learned potentials made this structure. NEP89 quenched the two films, and PET-MAD relaxed them, and then, with every mass set to 25 u, melted the middle of the stack at 5000 K, held it at 3200 K for 4.5 ps, cooled it to 1400 K in 9 ps and then to 100 K, and relaxed it. r²SCAN at 500 eV (PAW, Γ point, dipole correction) then relaxed it for up to 12 steps, towards 0.12 eV/Å. Atoms tagged 0 stayed where the potentials put them, and those tagged 2 moved as one body. The undoped stacks' and crystalline oxides' values were calculated beforehand in the DFT code, with the same PAW files. A threshold shift is the vacuum step of a blank, which is the same stack with a layer of HfO₂, less this stack's. The blank's layer has as many cations as this one. What HSE06 adds to the blank is taken from a blank with eight. No cell was tested for whether bonds still join the silica to the hafnia.", "check_against_measurements": "At this dose the method failed its check. With La, Al and Y, mean shifts from the blank were 0.165 V off, where predicting no shift gives 0.166, though the three came out in the measured order. From the stack with no layer, which wasn't the check's zero, they were 0.05 V off. The measured values were interpolated or scaled from other doses, and the other elements and quantities are unchecked at this one. Measured with La alone, in other stacks: −55 mV for each 10¹⁴/cm² (Suarez-Segovia et al., IEEE Electron Device Letters), and −0.35 V from a cap of unknown dose (Sato et al., VLSI Symposium 2008). No measured shift was compared for Zr.", "limits": "There is no silicon channel, gate metal or fixed charge, and the layer was put at the interface by hand. The potentials have no explicit long-range electrostatics. PET-MAD's energies favour large dipoles more than r²SCAN's do, so it probably exaggerates differences between layers. The slab's free faces can set its gap. The melt's height is fixed by an assumed volume for each oxide, which the added thickness mostly repeats.", "note": "This is one small glass. Its step scatters from glass to glass by 0.6 to 1.2 V, depending on the layer, so only the mean of many is a prediction. A state's shares are as the DFT code divides it among the atoms, and another division would give other shares.", "zero_of_the_shifts": "The blank only adds HfO₂ to HfO₂, which should shift nothing, yet its vacuum step lies 0.21 ± 0.05 V from that of the stack with no layer, for an unknown cause. So the zero of these shifts is unsure by about that much, and those from the blank were mostly more negative than the measured ones.", "threshold_shift_of_all_cells_V": {"mean": -0.257, "standard_error": 0.071, "cells": 127, "mean_from_the_stack_with_no_layer": -0.046}, "r2SCAN": {"vacuum_step_hafnia_less_silica_eV": -1.301, "slab_gap_eV": 4.391, "highest_filled_state_shares": {"Si": 0.0, "O": 0.95, "Hf": 0.05, "La": 0.0, "Zr": 0.0}, "lowest_empty_state_shares": {"Si": 0.01, "O": 0.34, "Hf": 0.16, "La": 0.19, "Zr": 0.3}, "threshold_shift_V": -0.037, "largest_force_left_eV_per_angstrom": 0.082, "dopants": {"La": {"effective_coordination_number": 4.66, "oxygen_bond_angstrom": 2.414, "share_of_its_oxygens_on_Si": 0.5, "share_of_its_oxygens_on_Hf": 0.58}, "Zr": {"effective_coordination_number": 4.7, "oxygen_bond_angstrom": 2.071, "share_of_its_oxygens_on_Si": 0.45, "share_of_its_oxygens_on_Hf": 0.55}}, "Si_O_Si_bridges": 44, "oxygens_on_one_Si": 8, "O_O_bonds": 0}, "structure_from_the_learned_potentials": {"cell_angstrom": [10.5, 10.5, 28.0], "elements": "Si O O O O Si Si O O O Si O Si O O Si Si O Si Si O O O O O O O Si O O Si O O O O O O O Si O Si Si O O Si O Si O O O O Si O O O O Si O O O Si O O Si O O Si O O Si Si Si O O O O Hf O O Hf Hf O O O O O Hf O O O O O Hf O O O Hf O O O O O O Hf O O Hf Hf Hf O O O O O Hf O O Hf Hf Hf O O Hf O O Hf O O O O Hf Hf O O Hf O Hf O Hf Hf O Hf Hf O O La O O Zr O La O O Zr O", "tags": "11111010010010001101010101001101001111001001101010010010000111100101101111211121121112111212112221221111212212122111111222222121212211222212222211111111111", "positions_angstrom": [[6.975, 3.26, 12.628], [4.08, 6.369, 9.533], [1.454, 8.055, 11.033], [6.285, 8.726, 12.744], [8.206, 4.335, 12.65], [1.683, 9.349, 6.08], [9.135, 6.922, 9.789], [3.358, 4.165, 8.676], [4.925, 0.256, 5.837], [8.264, 8.062, 10.613], [9.61, 0.079, 6.264], [5.833, 0.377, 8.304], [2.97, 1.412, 11.592], [0.012, 7.313, 8.956], [5.95, 8.423, 5.508], [5.747, 9.278, 8.574], [8.459, 2.348, 10.192], [0.648, 4.96, 15.057], [7.364, 8.308, 6.352], [4.406, 4.719, 13.896], [2.105, 6.207, 7.923], [0.315, 4.277, 12.581], [8.967, 1.576, 6.086], [7.104, 2.149, 13.835], [4.511, 8.769, 7.629], [5.344, 8.695, 10.032], [7.072, 8.589, 7.935], [4.584, 9.181, 6.035], [9.341, 1.179, 10.907], [2.933, 10.248, 11.59], [1.116, 0.447, 8.385], [1.366, 1.814, 11.787], [8.209, 4.13, 6.776], [3.106, 8.949, 5.357], [8.236, 7.26, 13.206], [2.882, 4.607, 13.26], [7.099, 2.582, 11.112], [3.904, 1.771, 12.83], [8.014, 2.541, 7.008], [8.266, 6.064, 8.677], [7.304, 7.704, 11.946], [0.682, 6.831, 7.552], [0.907, 7.991, 6.473], [0.322, 9.989, 12.274], [4.866, 7.23, 10.639], [1.533, 2.036, 8.37], [10.435, 1.098, 12.134], [8.243, 2.182, 8.58], [1.929, 5.558, 10.671], [2.145, 10.183, 7.392], [6.48, 2.259, 6.6], [1.502, 9.628, 11.198], [10.131, 0.107, 7.822], [10.202, 5.732, 6.896], [1.396, 6.595, 13.131], [7.892, 6.78, 6.183], [8.597, 5.654, 7.127], [3.987, 2.076, 7.41], [8.492, 9.428, 5.944], [9.623, 6.054, 11.073], [1.336, 4.971, 13.614], [3.748, 7.261, 11.867], [9.398, 3.657, 10.379], [5.31, 1.259, 7.041], [0.48, 10.253, 5.386], [3.431, 1.976, 10.111], [3.064, 2.584, 8.608], [1.107, 10.291, 9.812], [2.109, 3.01, 16.907], [2.675, 5.5, 9.243], [2.192, 6.817, 11.705], [9.503, 4.58, 11.699], [0.262, 7.999, 18.725], [8.986, 0.155, 17.142], [2.049, 9.338, 20.83], [9.092, 8.072, 16.774], [7.268, 9.406, 17.23], [1.919, 8.24, 16.842], [9.047, 9.338, 20.828], [2.081, 6.904, 18.499], [3.622, 9.488, 17.112], [3.799, 9.012, 22.642], [4.119, 9.458, 15.056], [2.251, 5.512, 17.07], [0.295, 0.266, 18.952], [2.045, 1.365, 20.628], [0.544, 4.367, 17.067], [3.82, 2.727, 18.729], [7.341, 2.753, 18.871], [5.548, 4.086, 20.828], [3.914, 7.981, 18.452], [9.049, 4.09, 20.831], [5.613, 6.758, 18.452], [7.318, 7.94, 18.678], [3.798, 1.319, 22.582], [0.297, 6.571, 22.593], [3.8, 10.45, 21.112], [8.603, 2.556, 16.513], [7.298, 6.57, 22.588], [2.049, 4.089, 20.826], [10.27, 9.887, 15.201], [7.263, 10.107, 15.195], [3.723, 0.209, 18.936], [5.516, 1.491, 18.554], [0.301, 3.76, 22.641], [5.665, 5.29, 17.062], [5.548, 7.865, 22.218], [0.297, 10.452, 21.112], [7.31, 4.053, 17.363], [7.297, 3.76, 22.643], [3.883, 5.479, 18.976], [0.297, 9.013, 22.641], [9.046, 1.366, 20.631], [5.452, 0.064, 17.088], [3.878, 4.132, 17.248], [9.051, 5.224, 17.034], [4.24, 3.789, 15.205], [9.016, 1.608, 18.54], [9.074, 6.775, 18.454], [9.047, 7.866, 22.219], [9.049, 6.617, 20.634], [3.799, 6.569, 22.59], [5.547, 2.614, 22.218], [5.546, 1.365, 20.632], [0.298, 1.319, 22.584], [2.014, 1.655, 18.482], [7.296, 9.011, 22.642], [9.792, 1.586, 13.51], [5.546, 6.613, 20.634], [5.9, 7.962, 16.525], [9.048, 2.614, 22.217], [2.047, 7.867, 22.222], [7.24, 0.184, 18.95], [7.34, 5.432, 18.974], [0.298, 5.204, 21.119], [5.549, 9.336, 20.826], [3.799, 5.203, 21.117], [7.299, 1.318, 22.589], [0.288, 9.483, 17.258], [7.299, 5.202, 21.116], [2.047, 6.617, 20.637], [2.048, 2.614, 22.214], [7.299, 10.452, 21.115], [3.798, 3.76, 22.642], [4.784, 6.265, 14.264], [9.965, 7.803, 14.428], [5.675, 2.729, 16.934], [0.154, 2.79, 18.427], [5.459, 8.126, 14.502], [0.381, 5.486, 18.862], [5.04, 1.423, 14.726], [2.017, 0.265, 17.0], [5.566, 4.058, 12.929], [8.75, 0.972, 15.095], [6.236, 6.618, 11.278]]}, "structure_after_r2SCAN": {"cell_angstrom": [10.5, 10.5, 28.0], "elements": "Si O O O O Si Si O O O Si O Si O O Si Si O Si Si O O O O O O O Si O O Si O O O O O O O Si O Si Si O O Si O Si O O O O Si O O O O Si O O O Si O O Si O O Si O O Si Si Si O O O O Hf O O Hf Hf O O O O O Hf O O O O O Hf O O O Hf O O O O O O Hf O O Hf Hf Hf O O O O O Hf O O Hf Hf Hf O O Hf O O Hf O O O O Hf Hf O O Hf O Hf O Hf Hf O Hf Hf O O La O O Zr O La O O Zr O", "tags": "11111010010010001101010101001101001111001001101010010010000111100101101111211121121112111212112221221111212212122111111222222121212211222212222211111111111", "positions_angstrom": [[7.209, 3.2, 12.607], [4.088, 6.366, 9.492], [1.394, 8.036, 11.189], [6.358, 8.909, 12.486], [8.459, 4.249, 12.668], [1.683, 9.349, 6.08], [9.158, 6.902, 9.78], [3.358, 4.165, 8.676], [4.925, 0.256, 5.837], [8.337, 8.088, 10.577], [9.61, 0.079, 6.264], [5.833, 0.377, 8.304], [3.116, 1.362, 11.502], [0.012, 7.313, 8.956], [5.95, 8.423, 5.508], [5.747, 9.278, 8.574], [8.588, 2.374, 10.137], [1.119, 4.437, 14.915], [7.364, 8.308, 6.352], [4.701, 4.763, 13.724], [2.105, 6.207, 7.923], [0.555, 4.244, 12.412], [8.967, 1.576, 6.086], [7.309, 2.072, 13.796], [4.511, 8.769, 7.629], [5.322, 8.716, 10.015], [7.072, 8.589, 7.935], [4.584, 9.181, 6.035], [9.533, 1.209, 10.763], [3.009, 10.204, 11.543], [1.116, 0.447, 8.385], [1.537, 1.821, 11.664], [8.209, 4.13, 6.776], [3.106, 8.949, 5.357], [7.998, 7.258, 13.22], [3.19, 4.657, 13.039], [7.283, 2.538, 11.102], [4.059, 1.77, 12.704], [8.014, 2.541, 7.008], [8.266, 6.064, 8.677], [7.29, 7.754, 11.817], [0.682, 6.831, 7.552], [0.907, 7.991, 6.473], [0.376, 10.052, 12.217], [4.863, 7.243, 10.585], [1.533, 2.036, 8.37], [10.595, 1.169, 11.999], [8.243, 2.182, 8.58], [1.933, 5.6, 10.656], [2.145, 10.183, 7.392], [6.48, 2.259, 6.6], [1.566, 9.608, 11.179], [10.131, 0.107, 7.822], [10.202, 5.732, 6.896], [1.51, 6.488, 13.184], [7.892, 6.78, 6.183], [8.597, 5.654, 7.127], [3.987, 2.076, 7.41], [8.492, 9.428, 5.944], [9.642, 6.075, 11.102], [1.621, 4.824, 13.479], [3.774, 7.294, 11.82], [9.52, 3.696, 10.292], [5.31, 1.259, 7.041], [0.48, 10.253, 5.386], [3.546, 1.909, 10.025], [3.064, 2.584, 8.608], [1.176, 10.204, 9.768], [2.719, 2.918, 16.761], [2.675, 5.5, 9.243], [2.24, 6.802, 11.739], [9.681, 4.56, 11.649], [0.831, 7.925, 18.437], [9.537, 0.075, 16.942], [2.651, 9.253, 20.591], [9.672, 7.995, 16.489], [7.85, 9.309, 17.042], [2.573, 8.197, 16.665], [9.65, 9.253, 20.59], [2.649, 6.837, 18.27], [4.294, 9.368, 16.938], [4.402, 8.926, 22.404], [4.686, 9.456, 14.874], [2.771, 5.449, 16.838], [0.913, 0.158, 18.688], [2.647, 1.28, 20.39], [1.111, 4.233, 16.912], [4.416, 2.644, 18.558], [7.901, 2.684, 18.637], [6.15, 4.001, 20.59], [4.482, 7.895, 18.336], [9.651, 4.005, 20.593], [6.181, 6.696, 18.241], [7.93, 7.853, 18.443], [4.4, 1.234, 22.344], [0.899, 6.486, 22.354], [4.402, 10.366, 20.873], [9.114, 2.478, 16.329], [7.901, 6.485, 22.349], [2.652, 4.004, 20.588], [10.831, 9.995, 14.986], [8.012, 9.729, 14.91], [4.363, 0.116, 18.697], [6.114, 1.455, 18.318], [0.903, 3.675, 22.403], [6.238, 5.273, 16.813], [6.15, 7.78, 21.98], [0.9, 10.368, 20.874], [7.858, 4.015, 17.137], [7.899, 3.675, 22.405], [4.462, 5.4, 18.741], [0.9, 8.928, 22.403], [9.648, 1.281, 20.393], [6.114, 0.078, 16.806], [4.438, 4.083, 17.083], [9.628, 5.127, 16.843], [4.567, 3.827, 15.024], [9.578, 1.528, 18.325], [9.676, 6.689, 18.213], [9.65, 7.781, 21.98], [9.652, 6.532, 20.396], [4.402, 6.484, 22.352], [6.15, 2.529, 21.979], [6.148, 1.28, 20.393], [0.9, 1.234, 22.346], [2.629, 1.541, 18.26], [7.899, 8.926, 22.404], [9.991, 1.73, 13.353], [6.148, 6.528, 20.396], [6.309, 7.976, 16.435], [9.651, 2.529, 21.979], [2.65, 7.782, 21.984], [7.827, 0.1, 18.736], [7.907, 5.355, 18.744], [0.901, 5.12, 20.881], [6.152, 9.251, 20.588], [4.401, 5.118, 20.878], [7.901, 1.233, 22.35], [0.928, 9.432, 16.978], [7.901, 5.116, 20.878], [2.649, 6.532, 20.399], [2.651, 2.529, 21.976], [7.902, 10.367, 20.876], [4.4, 3.675, 22.404], [5.129, 6.294, 14.074], [9.991, 8.119, 14.087], [6.176, 2.74, 16.712], [0.732, 2.667, 18.225], [6.003, 8.081, 14.321], [0.952, 5.412, 18.678], [5.185, 1.426, 14.587], [2.686, 0.199, 16.742], [5.825, 4.038, 12.782], [9.172, 0.942, 14.957], [6.257, 6.638, 11.168]]}, "run_times": ["melt and quench of 2 cells with the learned potential PET-MAD, 64 runs (155 atoms): 3,767 to 5,596 s each on 4 vCPUs (AMD EPYC, Intel Xeon).", "r²SCAN relaxation, 128 runs (155 atoms): 109 to 782 s each on 16 vCPUs (AMD EPYC, Intel Xeon).", "HSE06 single point, 3 runs (155 atoms): 532 to 714 s each on 16 vCPUs (AMD EPYC, Intel Xeon)."]}